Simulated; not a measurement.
{"formula": "SrPt2", "space_group": "Fd-3m", "property": "Bader charges", "method": {"name": "r²SCAN, with Bader's analysis of the density", "program": "our DFT code", "known_error": "In our tests on over 100 crystals, our DFT code's and VASP's mean charges of an element differed by 0.01 e in the median, and by about 0.3 e at most, in perchlorates, where our DFT code's match a calculation with all the electrons."}, "notes": ["A Bader charge is not an oxidation state: in a salt it's usually smaller, and in an alloy it also counts how the atoms share the space.", "Our own script averages the atoms' charges, and gives any maximum of the density on a bond between two like atoms of a non-metal or metalloid to those atoms.", "Electrons between the atoms, as in an electride, count as an atom's unless the density has a maximum there.", "The values leave out spin–orbit coupling."], "values": {"mean_charges_e": {"Sr": 1.38, "Pt": -0.69}, "mean_basin_volumes_Å3": {"Sr": 16.6, "Pt": 21.6}}, "structure": {"origin_choice": 2, "cell": {"a": 7.821}, "sites": [["Sr", "8a", 0.125, 0.125, 0.125], ["Pt", "16d", 0.5, 0.5, 0.5]], "relaxed_in": "r²SCAN", "starting_structure": "a calculated one from the Materials Project"}, "ground_state": {"method": "r²SCAN", "program": "our DFT code", "energy_above_hull_meV_per_atom": 0, "magnetic_order": "none"}, "run_times": {"this_property": ["Our DFT code, r²SCAN single point with Bader charges (6 atoms, 9×9×9 k-mesh): 5 s on 4 vCPUs (AMD EPYC)."]}}